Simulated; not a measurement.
{"formula": "CdSe2O5", "space_group": "C2/c", "property": "electronic permittivity and Born charges", "method": {"name": "HSE06 perturbation theory, with the ions held, on the structure from r²SCAN", "program": "dft", "known_error": "In our tests of HSE06 on 19 crystals without moments, the electronic permittivity was typically 2% from the measured one, and at worst 35% too low."}, "notes": ["The indices and the reflectance, at normal incidence, hold well below the gap and above the vibrations, and the polarisability is by Clausius and Mossotti's relation. A single permittivity is a mean over directions, and the single index and the reflectance follow from the mean electronic permittivity. The principal indices are listed lowest first, and the birefringence is their spread.", "Tensors have x along a and y in the plane of a and b, and a Born tensor is that of the atom at its site's listed position, with a row for each direction of the field. An element's sites are numbered in the structure's order.", "The structure's stability wasn't tested in HSE06.", "The remaining notes are on the crystal's structure and ground state.", "The gap in r²SCAN is typically 20 to 30% too narrow, by our tests."], "values": {"electronic_permittivity": 3.36, "refractive_index": 1.83, "principal_refractive_indices": [1.705, 1.845, 1.939], "birefringence": 0.234, "reflectance_below_the_gap": 0.086, "electronic_polarisability_Å3_per_formula_unit": 12.8, "electronic_permittivity_tensor": [[3.76, 0, -0.01], [0, 3.4, 0], [-0.01, 0, 2.91]], "born_charges_e": [{"site": "Cd", "mean": 2.69, "tensor": [[2.57, 0, 0.37], [0, 3.0, 0], [-0.02, 0, 2.49]]}, {"site": "Se", "mean": 2.88, "tensor": [[3.73, -0.51, 0.08], [0.12, 3.06, 0.31], [0.02, 0.49, 1.86]]}, {"site": "O1", "mean": -2.0, "tensor": [[-3.96, 0, 1.63], [0, -1.06, 0], [0.41, 0, -0.99]]}, {"site": "O2", "mean": -1.75, "tensor": [[-1.85, -0.89, -1.03], [-0.84, -1.71, -0.71], [-0.31, -0.24, -1.69]]}, {"site": "O3", "mean": -1.47, "tensor": [[-1.18, 0.23, -0.04], [-0.11, -2.31, 0.63], [0.1, -0.14, -0.92]]}]}, "structure": {"cell": {"a": 8.116, "b": 11.36, "c": 6.063, "beta": 119.63}, "sites": [["Cd", "4e", 0, 0.0869, 0.25], ["Se", "8f", 0.1449, 0.3576, 0.1197], ["O", "4e", 0, 0.4149, 0.25], ["O", "8f", 0.1596, 0.0657, 0.6826], ["O", "8f", 0.2002, 0.2212, 0.2302]], "relaxed_in": "r²SCAN", "starting_structure": "a measured one from the Crystallography Open Database"}, "ground_state": {"method": "r²SCAN", "program": "dft", "energy_above_hull_meV_per_atom": 0, "magnetic_order": "none"}, "run_times": {"this_property": ["HSE06 single point (16 atoms, 12 k-points): 13 s on 16 vCPUs (AMD EPYC).", "HSE06 DFPT permittivity and Born charges with their ground state (16 atoms, 12 k-points, further k-points of its own for the field's response): 57 s on 16 vCPUs (AMD EPYC).", "Together these used 19 vCPU-minutes."]}}